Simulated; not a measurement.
{"formula": "NiCO3", "space_group": "R-3c", "property": "the elastic constants, and the bulk, shear and Young's moduli, in a hybrid", "method": {"name": "small strains in a hybrid, starting from the crystal as relaxed in r²SCAN0", "program": "dft", "run_in": "r²SCAN0", "as_run": ["The DFT code strained the relaxed crystal in r²SCAN0. Its stresses aren't corrected for its coarse k-mesh, since r²SCAN may not hold this insulator's state."], "by_quantity": ["bulk modulus: r²SCAN0, Hill's mean"], "in_general": "The crystal is strained slightly along each independent direction, in the hybrid that relaxed it and its own magnetic order. Each cell's atoms are relaxed on a coarse k-mesh, and r²SCAN's change of stress on a fine one corrects for that, except in a magnetic or correlated insulator, or where a strain nearly closes r²SCAN's gap. The moduli are Hill's means at 0 K. The DFT code relaxes the crystal and each strained cell's atoms, and gives the stresses. Our own scripts combine them and fit the constants."}, "caution": "Some of these results are doubtful; see the notes after them.", "structure": {"cell": {"a": 4.575, "c": 14.661}, "sites": [["Ni", "6b", 0, 0, 0], ["C", "6a", 0, 0, 0.25], ["O", "18e", 0.2783, 0, 0.25]], "relaxed_in": "r²SCAN0", "starting_structure": "a measured one from the Crystallography Open Database"}, "values": {"bulk_modulus_in_GPa": 153, "shear_modulus_in_GPa": 82, "Young's_modulus_in_GPa": 209}, "notes_on_the_results": {"notes": ["The DFT code strained the relaxed crystal in r²SCAN0. Its stresses aren't corrected for its coarse k-mesh, since r²SCAN may not hold this insulator's state.", "Elastic constants in GPa (atoms relaxed under strains of about 1%, x along a and y in the plane of a and b): C₁₁ = 328, C₁₂ = 111, C₁₃ = 91.3, C₃₃ = 188, C₄₄ = 71.3, C₁₄ = 24.1.", "A polycrystal, by Hill's mean: bulk modulus 153 GPa, shear modulus 82.1 GPa, Young's modulus 209 GPa, Poisson's ratio 0.27."]}, "run_times": {"this_calculation": ["r²SCAN0 relaxation in a fixed cell for the elastic constants, 5 runs (10 atoms, 50 k-points, spin-polarised): from 11 s (2 steps) to 52 s (4 steps) on 16 vCPUs (AMD EPYC), summing to 2.2 min."]}}